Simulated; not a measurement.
{"formula": "NbVGa2", "space_group": "P4/mmm", "property": "plasma frequency and Fermi velocity", "method": {"name": "r²SCAN", "program": "The DFT code and BoltzTraP2 26.3.1", "known_error": "In our tests on 28 metals, its plasma frequencies missed the measured ones by 13% in the median and were mostly too high, most of all in the magnets Fe and FeSn, at 1.7 and 2.6 times the measured."}, "notes": ["BoltzTraP2 interpolated the bands from 420 irreducible k-points. The sums over the Fermi surface are at 300 K, without spin–orbit coupling. The plasma frequency is Drude's, unscreened. All electrons are taken to have one mean free path λ, which isn't calculated. Correlations that make electrons heavier are left out.", "These are the figures of the magnetic order that is given, and can change much with that order.", "The remaining notes are on the crystal's structure and ground state.", "r²SCAN can give a metal moments that are too large, or that the real one lacks, and can choose the wrong order."], "values": {"plasma_frequency_eV": 4.38, "rms_fermi_velocity_1e5_m_per_s": 5.12, "resistivity_times_mean_free_path_1e-16_ohm_m2": 14.0, "lowest_plasma_frequency_eV": 3.53, "highest_plasma_frequency_eV": 5.71, "resistivity_times_mean_free_path_along_best_axis_1e-16_ohm_m2": 8.58, "resistivity_times_mean_free_path_along_worst_axis_1e-16_ohm_m2": 20.3}, "structure": {"cell": {"a": 3.876, "c": 4.052}, "sites": [["Nb", "1a", 0, 0, 0], ["V", "1c", 0.5, 0.5, 0], ["Ga", "2e", 0, 0.5, 0.5]], "relaxed_in": "r²SCAN", "starting_structure": "a calculated one from the Alexandria database"}, "ground_state": {"method": "r²SCAN", "program": "dft", "energy_above_hull_meV_per_atom": 73, "magnetic_order": "antiferromagnetic"}, "notes_on_the_results": {"notes": ["The plasma frequency is 3.53 eV in the ab plane and 5.71 along c, with a root mean square of 4.38. On their own k-mesh, these sums have 0.43 states per eV and atom at the Fermi level.", "The resistivity times λ is 20.3 × 10⁻¹⁶ Ω m² in the ab plane and 8.58 along c, with a harmonic mean of 14.0."]}, "run_times": {"this_property": ["r²SCAN single point with band energies, 5 runs (8 atoms, 700 k-points, spin-polarised): from 12 s (bands at 70 k-points) to 19 s (bands at 320 k-points) on 16 vCPUs (AMD EPYC), summing to 74 s.", "BoltzTraP2, band interpolation and Boltzmann transport, 3 runs (8 atoms, 12 bands): from 6 s (70 irreducible k-points) to 10 s (420 irreducible k-points) on 4 vCPUs, summing to 25 s.", "Together these used 21 vCPU-minutes."]}}